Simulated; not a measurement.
{"formula": "Ag5Au3", "space_group": "Cmmm", "property": "orbital make-up of the electronic states", "method": {"name": "r²SCAN, with Löwdin's projections of the states", "program": "our DFT code", "known_error": "In our tests on 61 crystals, our DFT code and VASP agreed within 0.05 eV on a centre and 1 point on a share nine times in ten, but another choice of orbitals often changes a share by 10 to 60% of itself, and typically moves a centre by 0.1 eV, or by 0.3 for an early metal's d and 0.7 for a metal's p."}, "notes": ["Our DFT code projects the states on free atoms' orbitals, made orthogonal by Löwdin's method, and our own script averages over energy, so counts and shares are approximate.", "A shell's centre is the mean energy of the middle 80% of its filled states, over all its element's atoms, and its marks are the means around their 10% and 90% points. Its count includes its share of the bonds, so a formally empty shell has one too.", "Energies are from the Fermi level, and states are counted down to −12 eV. A shell may have gaps between its marks, so its centre is a mean and needn't be a level. Weight in a distant band can pull a mark far out, and the centre too.", "Densities of states are of both spins, and are converged to about 5%, except beside narrow peaks and in dips. Those at the Fermi level are averaged over about 0.1 eV, so beside a steep edge they take in its tail.", "These states are calculated without spin–orbit coupling, which would split Au 5d."], "caution": "Some of these results are doubtful; see the notes after them.", "values": {"filled_shells": {"Ag 4d": {"electrons_per_atom": 9.9, "centre_eV": -4.66, "lower_mark_eV": -6.2, "upper_mark_eV": -3.1}, "Au 5d": {"electrons_per_atom": 9.8, "centre_eV": -4.3, "lower_mark_eV": -6.2, "upper_mark_eV": -2.7}}, "states_at_the_fermi_level_per_eV_per_atom": 0.24, "mean_states_per_eV_per_atom_in_ranges_from_the_fermi_level": {"−1.5 to 0 eV": 0.24, "−0.3 to 0 eV": 0.26, "0 to 0.3 eV": 0.25, "0 to 1.5 eV": 0.25}, "shares_at_the_fermi_level_percent": {"Au 5d": 10, "Ag 4d": 10, "the rest": 80}, "states_at_the_fermi_level_per_eV_per_atom_of_its_element": {"Ag 4d": 0.039, "Au 5d": 0.066}}, "structure": {"cell": {"a": 8.179, "b": 8.259, "c": 4.112}, "sites": [["Ag", "2a", 0, 0, 0], ["Ag", "4e", 0.25, 0.25, 0], ["Ag", "4j", 0, 0.249, 0.5], ["Au", "2b", 0.5, 0, 0], ["Au", "4h", 0.2498, 0, 0.5]], "relaxed_in": "r²SCAN", "starting_structure": "a calculated one from the Alexandria database"}, "ground_state": {"method": "r²SCAN", "program": "our DFT code", "energy_above_hull_meV_per_atom": 3, "magnetic_order": "none"}, "notes_on_the_results": {"notes": ["Within 1.5 eV of the Fermi level the density of states, per eV and atom and averaged over about 0.1 eV, is highest (0.28) at +0.80 eV. Within 1.5 eV of the Fermi level it is lowest (0.22) at −0.50 eV.", "The rest of the states lies in shells that aren't named, such as most elements' outer s, or in no orbital, as between the atoms. At the Fermi level it is so large that the named shells are a poor description. Most metals' empty p shells aren't projected on, so their neighbours' counts and shares take in part of that weight."]}, "run_times": {"this_property": ["Our DFT code, r²SCAN single point with density of states (8 atoms, 324 k-points, 2,304-point k-mesh for the density of states): 22 s on 16 vCPUs (AMD EPYC)."]}}